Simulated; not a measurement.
{"formula": "TiSnO4", "space_group": "Cm", "property": "point defect", "of": {"defect": "Ti vacancy", "site": ["Ti", "2a", 0, 0, 0]}, "method": {"name": "HSE06 supercell at one k-point, with the atoms held where r²SCAN left them after a search in PBEsol, and corrected for its size", "program": "VASP 6.6.1, with our DFT code for the band gap and the permittivities, and pydefect 0.10.1 for the correction", "known_error": "This sort of defect wasn't checked systematically, but donors' levels deeper than 0.1 eV were 0.3 eV from measured ones on average, and anion vacancies' 0.5 eV; it binds localised holes less deeply than our study in r²SCAN, by up to 2 eV in the widest gaps."}, "notes": ["At a charge of −2 or above, the vacancy's holes can bond the anions around it in many ways. So further starting structures brought those anions together, or moved one towards the empty site. The most promising new structures, if any, were also relaxed in r²SCAN, and count where it finds them clearly lower. A still lower one isn't ruled out.", "Only the nearest neighbours are listed, so longer bonds may be left out.", "In such a compound of Ti, HSE06's gap may be too wide as well as too narrow, and the levels' depths err with it.", "The remaining notes are on the crystal's structure and ground state.", "The gap in r²SCAN is typically 20 to 30% too narrow, by our tests."], "caution": "Some of these results are doubtful; see the notes after them.", "values": {"host_band_gap_eV": 3.67, "stable_charges": null, "transition_levels": [{"charges": "+1/-1", "above_valence_band_eV": 1.21, "below_conduction_band_eV": 2.46}, {"charges": "-1/-4", "above_valence_band_eV": null, "below_conduction_band_eV": null}]}, "structure": {"cell": {"a": 9.078, "b": 6.603, "c": 7.346, "beta": 112.33}, "sites": [["Ti", "2a", 0, 0, 0], ["Ti", "2a", 0.02, 0, 0.5073], ["Ti", "2a", 0.3414, 0, 0.8175], ["Sn", "2a", 0.343, 0, 0.317], ["Sn", "2a", 0.6761, 0, 0.1499], ["Sn", "2a", 0.6811, 0, 0.6532], ["O", "2a", 0.1153, 0, 0.7772], ["O", "2a", 0.2446, 0, 0.5303], ["O", "2a", 0.4383, 0, 0.1052], ["O", "2a", 0.5667, 0, 0.8463], ["O", "2a", 0.7909, 0, 0.4534], ["O", "2a", 0.9136, 0, 0.1893], ["O", "4b", 0.0144, 0.297, 0.4802], ["O", "4b", 0.1692, 0.1922, 0.1442], ["O", "4b", 0.351, 0.3019, 0.829]], "relaxed_in": "r²SCAN", "starting_structure": "a calculated one from the Materials Project"}, "ground_state": {"method": "r²SCAN", "program": "our DFT code", "energy_above_hull_meV_per_atom": 34, "magnetic_order": "none"}, "notes_on_the_results": {"notes": ["Charges from +2 to −4 were calculated, in a supercell of 90 atoms whose images lie 9.9 Å apart. There, at one mean-value k-point, away from Γ, VASP relaxed 51 defect structures with PBEsol, and then, with r²SCAN, the best at each charge that the defect held. A relaxation stops, often at its first step in the second functional, once it is predicted to gain under 4 meV more in the first or 8 meV in the second, and that gain is counted. One that runs out of steps may have up to 50 meV left. The size correction (after Kumagai and Oba) uses a static permittivity of 19 to 59 by axis. Of three sites it is on the one that is lowest at a charge of −4, by 0.29 and 0.47 eV in PBEsol. Its other charges were started only there, and on another site its levels may differ.", "VASP then ran HSE06 on eight of the defect's structures and on the perfect cell, with the atoms held. Those are the states that were stable in r²SCAN or might become so, and the hybrid hasn't tested any other charge. The valence-band top is the perfect cell's highest level, moved by r²SCAN's step from its k-point to the true top, and the gap of 3.7 eV is HSE06's by our DFT code. These values leave out spin–orbit coupling, which hardly changes the ground state's gap.", "The study in r²SCAN has these doubts. The closed shell at a charge of −2 came out unstable beside a stable open one, from whose structure it wasn't started. So a lower form or spin of it may have been missed, and its energy and levels aren't settled. With the Fermi level at the conduction-band bottom, Sn on Ti's site and a distant vacancy of Sn together cost 0.9 eV less, so there this vacancy may turn into such a pair. By this method a hole also traps itself in the perfect crystal, by 0.37 eV, so no more than the rest of its depth binds it to the defect. The hybrid ran only on its structures, so a level beside a charge of −2 isn't settled here either.", "As the Fermi level rises through the gap, the defect's charge seems to go from +1 to −1, then −4. (+1/−1) lies 1.21 eV above the valence-band top and 2.46 eV below the conduction-band bottom. It takes more than one electron at once (negative U), and there the charge 0 lies 0.13 eV higher. (−1/−4) isn't settled, and came out 1.51 eV above the valence-band top and 2.16 eV below the conduction-band bottom. It takes more than one electron at once (negative U), and there the charge −2 lies 0.40 eV higher and −3 lies 0.16 eV higher.", "Counting from the valence-band top, the study from r²SCAN's energies, in the same gap, has (+2/+1) at 0.35 eV; (+1/0) at 1.12 eV; (0/−1) at 1.21 eV; (−1/−3) at 1.38 eV; (−3/−4) at 1.44 eV. That study's energy at a charge of −3 isn't plain r²SCAN's, whose self-interaction tends to spread a carrier. The trapped hole's energy is taken from its orbital, as calculated in the same structure without that carrier. Not all of that study's levels are settled.", "At a charge of −4, its 5 nearest O (at first 1.84 to 1.96 Å away) move about 0.15 Å outwards. At a charge of −1, with one unpaired electron and 64% of the atoms' spin on one O, one O atom nearby moves 1.2 Å, and then has 1 O at 1.35 Å. At a charge of +1, with one unpaired electron and 77% of the atoms' spin on two O, one O atom nearby moves 1.7 Å, into the empty site, and then has 2 O at 1.35 to 1.40 Å.", "At a charge of +1, HSE06 leaves a force of 1.5 eV/Å, net of any in the perfect cell, on an atom, so that state might gain up to some tenths of an eV by relaxing. With self-interaction taken out, the study in r²SCAN traps a hole 1.44 eV from the valence-band top, at a charge of −3. Methods can differ by half an eV or more on such a carrier, even on one structure.", "The remaining notes are on the crystal's structure and ground state.", "Another structure of this formula, one from the Materials Project in space group Cmmm, lies 9 meV per atom below the crystal."]}, "run_times": {"this_property": ["Our DFT code, r²SCAN single point (18 atoms, 48 k-points): 13 s on 4 vCPUs (AMD EPYC).", "Our DFT code, HSE06 single point (18 atoms, 48 k-points): 56 s on 16 vCPUs (AMD EPYC).", "Our DFT code, r²SCAN single point with band energies (18 atoms, 100 k-points, bands at 4 k-points): 22 s on 4 vCPUs (AMD EPYC).", "Our DFT code, r²SCAN DFPT Γ-point phonons, permittivity and Born charges with their ground state (18 atoms, 75 k-points, further k-points of its own for the field's response): 65 s on 16 vCPUs (AMD EPYC).", "pydefect, finite-size charge corrections, 62 runs: 2 to 7 s each on 4 vCPUs, summing to 2.7 min.", "Its runs, timed or not, include those on the perfect crystal, and the semilocal search for the defect's structures."]}}